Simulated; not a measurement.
{"formula": "SrEuSi2N4", "space_group": "I-4", "property": "electric field gradients and quadrupole couplings", "method": {"name": "r²SCAN", "program": "dft", "known_error": "In our tests on 74 crystals, none a known magnet or with a U, 83 quadrupole couplings lay typically 10% from the measured ones, but small ones can be far off, and in four salts with nearly degenerate d orbitals Fe's Mössbauer splittings were mostly 1.6 to 3 times too large."}, "notes": ["The gradients are for atoms at rest. Vzz is the tensor's principal value of largest size. A coupling is the size of eQVzz/h, for the isotope's tabulated quadrupole moment Q (Stone, IAEA, INDC(NDS)-0833, 2021). A site's number counts its element's sites in the structure's order.", "Spin–orbit coupling is left out, which can move the gradients at and beside Eu. In our tests it moved some heavy elements' by next to nothing, and Bi's in Bi₂Se₃ by over half.", "We haven't compared a gradient at Eu with measurement, so the known error doesn't cover it.", "The gradients are those of the magnetic state, whose order, uneven filling of the orbitals or slight distortion can give a site a gradient or an asymmetry that the structure's symmetry forbids. Where it makes a site's atoms differ, the largest is given. An NQR line leaves out the hyperfine field of that order, which would split it.", "The remaining notes are on the crystal's structure and ground state.", "r²SCAN can make the volume of a compound of divalent Eu 5% too small.", "r²SCAN puts europium's filled 4f states too high, so the real gap may be much wider than r²SCAN's.", "r²SCAN can choose the wrong magnetic order, or give one to a crystal that really has none."], "caution": "Some of these results are doubtful; see the notes after them.", "structure": {"cell": {"a": 5.404, "c": 7.137}, "sites": [["Sr", "2a", 0, 0, 0], ["Eu", "2c", 0, 0.5, 0.25], ["Si", "2b", 0, 0, 0.5], ["Si", "2d", 0, 0.5, 0.75], ["N", "8g", 0.1243, 0.2495, 0.6253]], "relaxed_in": "r²SCAN", "starting_structure": "a calculated one from the Open Quantum Materials Database"}, "values": {"sites": {"Sr": {"Vzz_1e21_V_per_m2": 7.39, "asymmetry": 0.0, "isotope": "87Sr", "quadrupole_coupling_size_MHz": 54.5, "highest_NQR_line_MHz": 9.08}, "Eu": {"Vzz_1e21_V_per_m2": 15.8, "asymmetry": 0.0, "isotope": "151Eu", "quadrupole_coupling_size_MHz": 346, "highest_NQR_line_MHz": 104}, "Si1": {"Vzz_1e21_V_per_m2": 1.53, "asymmetry": 0.0}, "Si2": {"Vzz_1e21_V_per_m2": 1.62, "asymmetry": 0.0}, "N": {"Vzz_1e21_V_per_m2": 2.37, "asymmetry": 0.82, "Vzz_axis": "at 31° to its shortest bond (to Si)", "isotope": "14N", "quadrupole_coupling_size_MHz": 1.17, "highest_NQR_line_MHz": 1.12}}}, "ground_state": {"method": "r²SCAN", "program": "dft", "energy_above_hull_meV_per_atom": 59, "magnetic_order": "ferromagnetic"}, "notes_on_the_results": {"notes": ["By Löwdin's projections, N's p orbital along the axis of Vzz holds 1.41 electrons, and the two across it 1.53 each on average. These counts move charge from anions to cations, so they compare only between sites with like neighbours, and to about 0.03 electron. In our tests an imbalance of under 0.2 electron followed the gradient poorly.", "Where the asymmetry is near 1, Vzz's sign and axis say little."]}, "run_times": {"this_property": ["r²SCAN single point with electric field gradients (8 atoms, 8×8×8 k-mesh, spin-polarised): 75 s on 4 vCPUs (Intel Xeon).", "r²SCAN single point (8 atoms, 8×8×8 k-mesh, spin-polarised): 1.8 min on 4 vCPUs (Intel Xeon).", "Together these used 12 vCPU-minutes."]}}